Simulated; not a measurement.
{"material": "amorphous Zr₆₇Ta₁₅Si₁₀Cu₈", "family": "amorphous metals", "design": {"base": "Zr", "second": "Cu", "second_percent": 8, "third": "Si", "third_percent": 10, "fourth": "Ta", "fourth_percent": 15}, "nominal_atomic_percent": {"Cu": 8.0, "Si": 10.0, "Ta": 15.0, "Zr": 67.0}, "method": "One cell of this glass, which learned potentials quenched from the melt and DFT then relaxed. One cell's values scatter about the glass's. So fast a quench leaves more disorder than a real glass has, and the composition may really crystallise or unmix. VASP then calculated the cells in r²SCAN at one k-point, without spin. A cell counts as relaxed if no force is over 0.15 eV/Å. For the moduli, our DFT code relaxed the atoms of this cell further, to a tolerance of 0.01 eV/Å, in r²SCAN at one k-point, at VASP's volume and with spin treated as in VASP. No atom moved by more than 0.04 Å. Our DFT code then relaxed the atoms again under each of six strains, at ±1%. A cell gives no moduli if an atom then moves by over 0.15 Å. One k-point is coarse for a metal, so a finer mesh could move the moduli either way. The moduli are Voigt's averages, an upper bound. Neighbours are counted within the mean of their solid-angle shells, and their means are over the atoms. The mean bond length averages each kind of bond's median. The formation energy is from the elements' crystals and molecules, whose runs had their own cutoff and k-meshes, with no correction.", "check_against_measurements": {"summary": "Against measurements on amorphous metals, this method's mean error, and its root-mean-square error in a change, were: density 3% high and 9% (31 cases); Young's modulus 9% low and 17% (58 cases, and 2 with no value). Over amorphous materials of all sorts, they were 1% high and 2% for 50 bond lengths, and 1% high and 13% for 53 coordination numbers. No formation energy or thermal conductivity was compared. Magnetisations were compared almost only for alloys rich in Fe, Co and Ni. The spins start parallel, so a dilute alloy can keep a moment here and really be no ferromagnet, as Co₄₅Y₅₅ did, with 0.12 T. Moduli for which DFT relaxed the atoms under strain, as here, weren't compared with measurements. In those that were, a learned potential proposed how the atoms shift, which relaxes them less fully, and so gives stiffer values. So this record's method is probably further below measured moduli, on average, than that comparison shows.", "properties": {"density": {"bar": "missed, with an error in a change of 9%, against a bar of 5.5% and 80% for predicting no change", "least_change_taken_as_resolved": "10%"}, "Young's modulus": {"bar": "unchecked", "least_change_taken_as_resolved": "22%"}}}, "atoms_in_the_cell": {"Cu": 8, "Si": 10, "Ta": 14, "Zr": 65}, "density_g_per_cm3": 7.68, "youngs_modulus_gpa": 69.748, "mean_coordination": 12.165, "mean_bond_length_angstrom": 3.084, "formation_energy_ev_per_atom": -0.081, "bulk_modulus_gpa": 108.084, "shear_modulus_gpa": 25.045, "failures": [], "structure_from_the_learned_potential": {"cubic_cell_side_angstrom": 12.618, "positions_angstrom": {"Cu": [[5.895, 4.644, 6.988], [8.23, 4.972, 1.491], [10.22, 2.48, 8.303], [0.198, 4.6, 10.661], [6.815, 5.984, 5.187], [10.725, 4.741, 9.237], [7.69, 3.0, 6.706], [2.147, 2.027, 8.495]], "Si": [[1.025, 6.077, 12.332], [0.874, 10.969, 7.527], [10.552, 8.858, 8.361], [7.548, 9.632, 12.186], [4.86, 9.887, 6.901], [7.977, 1.26, 5.127], [3.247, 7.591, 4.219], [3.856, 0.235, 4.314], [6.967, 6.731, 7.513], [10.708, 8.517, 3.626]], "Ta": [[3.354, 8.78, 1.456], [2.097, 10.561, 11.919], [11.069, 1.532, 0.63], [2.091, 8.997, 6.363], [5.667, 3.656, 2.303], [11.235, 11.071, 2.875], [1.564, 6.244, 5.816], [3.236, 4.459, 7.416], [8.758, 10.264, 3.891], [7.994, 11.344, 10.162], [9.783, 9.179, 1.261], [11.838, 6.82, 7.485], [9.553, 0.98, 3.08], [5.679, 7.642, 12.524]], "Zr": [[7.879, 3.789, 3.978], [10.852, 11.647, 8.741], [6.449, 9.792, 2.064], [9.334, 5.05, 6.811], [8.995, 11.765, 0.867], [8.082, 2.34, 0.833], [2.358, 2.181, 5.8], [8.189, 0.713, 7.895], [11.37, 6.119, 4.679], [9.447, 1.028, 10.892], [8.207, 10.145, 7.522], [1.651, 6.189, 2.479], [1.208, 11.678, 4.839], [4.325, 7.143, 6.804], [10.086, 12.115, 5.612], [0.348, 9.291, 9.603], [0.468, 3.687, 0.83], [1.596, 1.173, 12.544], [8.577, 7.03, 12.357], [7.894, 4.002, 9.248], [1.861, 6.544, 8.806], [2.964, 2.362, 2.734], [6.358, 8.615, 9.635], [1.262, 12.412, 9.692], [6.46, 8.601, 5.025], [12.453, 1.271, 3.256], [0.631, 3.916, 4.317], [11.228, 6.536, 1.491], [0.22, 8.768, 0.415], [2.997, 7.667, 11.361], [8.452, 7.132, 3.063], [12.539, 0.915, 7.062], [4.002, 4.884, 4.474], [3.213, 9.75, 9.069], [9.218, 7.816, 6.054], [6.584, 1.85, 10.493], [10.439, 2.578, 5.499], [3.957, 12.011, 1.486], [3.322, 12.203, 6.98], [11.545, 6.869, 10.723], [11.839, 11.579, 12.029], [6.489, 12.405, 12.48], [4.885, 10.181, 11.669], [8.93, 6.867, 9.262], [3.576, 5.084, 0.659], [12.088, 2.1, 10.317], [9.946, 9.481, 10.891], [10.551, 3.734, 2.534], [6.396, 0.656, 2.87], [3.842, 0.415, 10.665], [3.921, 10.171, 4.152], [10.069, 4.113, 11.874], [4.575, 2.31, 0.12], [6.423, 4.805, 12.1], [5.432, 6.729, 2.618], [6.367, 11.742, 5.502], [5.015, 5.704, 9.523], [11.751, 9.503, 6.012], [2.715, 3.718, 10.453], [1.273, 11.412, 1.882], [5.695, 11.742, 8.765], [0.19, 4.059, 7.688], [0.836, 8.774, 3.538], [5.399, 2.316, 5.311], [4.931, 2.317, 8.291]]}}, "structure_relaxed_by_dft": {"cubic_cell_side_angstrom": 12.6, "positions_angstrom": {"Cu": [[5.946, 4.692, 6.949], [8.235, 5.0, 1.505], [10.246, 2.38, 8.252], [0.221, 4.467, 10.583], [6.63, 6.018, 5.031], [10.706, 4.684, 9.168], [7.631, 2.975, 6.81], [2.135, 2.063, 8.456]], "Si": [[1.074, 6.006, 12.169], [0.855, 10.936, 7.47], [10.509, 8.745, 8.321], [7.65, 9.609, 12.193], [4.812, 9.909, 6.915], [7.952, 1.329, 5.169], [3.195, 7.597, 4.254], [3.869, 0.283, 4.327], [6.91, 6.909, 7.405], [10.611, 8.463, 3.661]], "Ta": [[3.19, 8.992, 1.505], [2.179, 10.627, 11.882], [11.122, 1.402, 0.729], [2.073, 8.964, 6.352], [5.769, 3.873, 2.328], [11.236, 11.074, 2.956], [1.604, 6.2, 5.881], [3.307, 4.425, 7.446], [8.692, 10.22, 4.061], [8.028, 11.294, 10.104], [10.017, 9.182, 1.208], [11.806, 6.753, 7.334], [9.55, 1.03, 3.143], [5.92, 7.587, 12.363]], "Zr": [[7.931, 3.887, 4.082], [10.837, 11.626, 8.661], [6.467, 9.843, 2.05], [9.164, 5.087, 6.921], [9.023, 11.693, 1.006], [8.058, 2.367, 0.848], [2.331, 2.223, 5.717], [8.168, 0.657, 7.927], [11.168, 5.985, 4.642], [9.443, 0.932, 10.965], [8.156, 10.103, 7.469], [1.662, 6.308, 2.336], [1.263, 11.599, 4.736], [4.292, 7.127, 6.815], [10.046, 12.132, 5.604], [0.334, 9.254, 9.523], [0.393, 3.705, 0.796], [1.61, 1.239, 12.454], [8.707, 6.971, 12.371], [8.079, 3.817, 9.419], [1.855, 6.48, 8.869], [2.902, 2.373, 2.763], [6.288, 8.676, 9.594], [1.308, 12.41, 9.582], [6.382, 8.642, 4.972], [12.353, 1.292, 3.5], [0.685, 4.06, 4.167], [11.233, 6.542, 1.526], [0.29, 8.71, 0.265], [3.168, 7.604, 11.502], [8.314, 7.223, 3.006], [12.537, 0.875, 6.95], [3.965, 4.898, 4.411], [3.194, 9.676, 9.112], [9.138, 7.779, 5.982], [6.601, 1.72, 10.526], [10.407, 2.707, 5.54], [3.899, 12.034, 1.536], [3.263, 12.23, 6.974], [11.522, 6.766, 10.579], [11.822, 11.553, 11.882], [6.55, 12.337, 12.486], [4.926, 10.102, 11.768], [8.725, 6.854, 9.35], [3.518, 4.946, 0.708], [11.997, 1.959, 10.221], [10.003, 9.454, 10.813], [10.48, 3.723, 2.464], [6.402, 0.666, 2.875], [3.872, 0.422, 10.744], [3.892, 10.187, 4.148], [10.143, 4.081, 11.88], [4.69, 2.243, 0.33], [6.361, 4.733, 12.081], [5.262, 6.863, 2.484], [6.323, 11.778, 5.516], [5.135, 5.707, 9.501], [11.666, 9.524, 5.996], [2.833, 3.672, 10.475], [1.094, 11.429, 1.726], [5.632, 11.739, 8.802], [0.213, 4.045, 7.671], [0.723, 8.683, 3.523], [5.387, 2.372, 5.317], [4.986, 2.314, 8.301]]}}, "run_times": ["tight r²SCAN relaxation in our DFT code, 6 runs (97 to 103 atoms): 54 to 157 s each on 16 vCPUs (AMD EPYC, Intel Xeon).", "r²SCAN relaxations in our DFT code at a strain of each sign, 28 runs (97 to 103 atoms): 82 to 263 s each on 16 vCPUs (AMD EPYC, Intel Xeon)."]}